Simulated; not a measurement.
{"property": "adsorption energy", "adsorbate": "aniline", "adsorbate_name": "aniline", "adsorbate_formula": "C6H7N", "surface": "bare Cu(110)", "series": ["Adsorption of aniline on bare Cu, changing the face"], "definition": "The energy of the slab with one adsorbate, less those of the relaxed clean slab and the free adsorbate, so that a negative one means binding. It has no zero-point, thermal or spin–orbit term.", "method": "Plane-wave PAW DFT, with a dipole correction and Gaussian smearing of 0.2 eV, extrapolated to none. r²SCAN+rVV10 relaxed the slabs at a cutoff of 570 eV with a shifted 2×2 mesh, and their energies are single points with a shifted 4×4 mesh. rev-vdW-DF2 and vdW-DF2 each relaxed the lowest structure and its references again, with no search of its own (so a looser form may be lower in it) and with the slab scaled to its own lattice, at 510 eV (570 for vdW-DF2). The free adsorbate is in a box, at Γ with 0.01 eV of smearing, relaxed from a conformer that the learned potential OrbMol chose. The DFT code's cutoffs are the middle of a smooth edge, and its single points have its search for lower electronic states. The slab's runs have no spin.", "slab": "The slab was cut from the bulk crystal, with 6 atomic layers. The lowest 2 are held at the bulk's places. Its cell has 72 Cu, and one adsorbate on one side, which is 0.93 per nm².", "search": "The learned potential PET-MAD with D3 and another learned potential proposed poses from 240 starts and 64 further moves. DFT took a few steps in 10 trials, and went on to relax 4. The search was for the whole molecule, and didn't look for its reactions, whose products may lie much lower. Starts were put in contact, so a barrier may lie between the gas and a structure here.", "known_errors": "Against 16 measured energies of NH₃ and small organic molecules on Cu, Ag, Au and Pt, r²SCAN+rVV10 failed our check. It missed them by 0.22 eV on average (31% of their mean), always binding too strongly, and changes between like cases by 0.22 eV (42%). The other methods' errors in the energies were 11% in rev-vdW-DF2, 34% in vdW-DF2 and 55% in RPBE (4 cases). Against the RPA on its own structures, on Cu, Ru, Mo and TiN, r²SCAN+rVV10 bound molecules more strongly by 0.42 eV on average (44%, in 38 cases), and atoms and radicals by 0.45 eV (12%, in 17). rev-vdW-DF2 did so by 21% and 13%. In 70 random cases, two searches that were at least as thorough as this one differed by over 0.05 eV in five (by up to 1.2 eV, or about 50%), and in a sixth only one of them found a minimum with the molecule whole. So a lower structure is missed in a few per cent or more. In 25 cases, 1.3 to 2 times the area moved the energy by 0.02 eV on average (1%), and 0.19 at most. On ten metallic faces two more held layers moved CO's and O's energies by 0.06 eV on average (2%), and by 0.13 at most.", "adsorption_energy_eV": {"r²SCAN+rVV10": -1.69, "rev-vdW-DF2": -1.29, "vdW-DF2": -0.84}, "agreement": "The 3 functionals agree on the sign. They span 0.85 eV, or 50% of r²SCAN+rVV10's value.", "log10_of_the_desorption_rate_per_s": {"about": "Only an estimate, which takes the binding energy for the barrier. Its prefactor of 1e16 per second is assumed, and could be off by two or three powers of ten. Each 0.1 eV of error in the energy is about another, and r²SCAN+rVV10 mostly binds too strongly, so the true rate is probably higher, and may lie outside the range. A reaction may come first.", "150 °C": {"r²SCAN+rVV10": -4, "range_over_the_functionals": [-4, 6]}, "300 °C": {"r²SCAN+rVV10": 1, "range_over_the_functionals": [1, 9]}}, "in_r²SCAN+rVV10": {"geometry": {"about": "A bond here is a distance within 0.4 Å of the sum of two covalent radii, or 0.3 Å with H.", "binding": "Its N is bonded to 1 Cu of the surface; 4 of its C are each bonded to 1 Cu of the surface.", "bonds_to_the_surface": {"adsorbate N (which had bonds to 1 C and 2 H) to surface Cu": {"ang": [2.12], "bond_index_ICOBI": [0.16]}, "adsorbate C (which had bonds to 2 C and 1 H) to surface Cu": {"ang": [2.23, 2.25, 2.3, 2.32], "bond_index_ICOBI": [0.14, 0.13, 0.11, 0.1]}}, "height_of_its_lowest_N_over_the_outermost_Cu_ang": 2.15, "its_most_changed_bonds_free_and_adsorbed_ang": {"C–C": [[1.39, 1.418], [1.386, 1.407], [1.386, 1.403], [1.399, 1.412]], "C–N": [[1.39, 1.412]]}, "largest_move_in_the_slab_but_for_H_ang": {"Cu": 0.09}, "shortest_distance_to_its_periodic_images_ang": 5.12}, "parts_of_the_energy_eV": {"straining_the_slab": 0.11, "straining_the_adsorbate": 0.12, "between_its_periodic_images_without_the_slab": 0.0, "joining_the_two_in_those_shapes": -1.92}, "rVV10's_term_within_the_whole_eV": -0.64, "bader_charges_e": {"net_on_the_adsorbate's_atoms": -0.05, "at_its_closest_bonds_before_and_after": {"adsorbate N (which had bonds to 1 C and 2 H)": [-1.15, -1.15], "adsorbate C (which had bonds to 2 C and 1 H)": [-0.01, -0.08], "surface Cu": [0.0, 0.15]}}, "dipole_of_the_free_adsorbate_debye": 1.7, "work_function_clean_and_covered_eV": [4.53, 3.34], "d_band_centre_of_the_clean_site_from_the_fermi_level_eV": {"Cu": -2.43}, "other_relaxed_structures": [{"binding": "Its N is bonded to 1 Cu of the surface; 2 of its C are each bonded to 1 Cu of the surface.", "closest_bonds": ["adsorbate N (which had bonds to 1 C and 2 H) to surface Cu, 2.12 Å", "adsorbate C (which had bonds to 2 C and 1 H) to surface Cu, 2.24 Å"], "energy_from_the_same_zero_eV": -1.64}, {"binding": "4 of its C are each bonded to 1 Cu of the surface.", "closest_bonds": ["adsorbate C (which had bonds to 2 C and 1 H) to surface Cu, 2.16 Å", "adsorbate C (which had bonds to 2 C and 1 H) to surface Cu, 2.18 Å"], "energy_from_the_same_zero_eV": -1.55}], "structure": {"about": "In Å, from the slab's nearest atom, with z along the outward normal.", "cell_ang": [[10.07, 0.0, 0.0], [0.0, 10.681, 0.0], [0.0, 0.0, 27.0]], "adsorbate": ["N -0.07 0.33 2.10", "C -0.70 1.58 2.24", "C -2.09 1.66 2.30", "C -2.72 2.92 2.24", "C -1.97 4.09 2.13", "C -0.55 4.01 2.12", "C 0.08 2.76 2.17", "H -0.60 -0.44 2.48", "H 0.88 0.31 2.44", "H -2.68 0.76 2.39", "H -3.80 2.97 2.37", "H -2.45 5.06 2.18", "H 0.04 4.92 2.19", "H 1.16 2.69 2.26"], "nearest_atoms_of_the_slab": ["Cu 0.00 0.00 0.00", "Cu 0.00 3.55 0.01", "Cu -2.58 3.58 0.02", "Cu -2.57 0.02 -0.11", "Cu -5.08 3.59 -0.09", "Cu 2.52 3.58 -0.09", "Cu 2.53 0.01 -0.09", "Cu -2.54 7.16 -0.07", "Cu -0.02 7.15 -0.07", "Cu -5.06 0.01 -0.07", "Cu -1.28 1.79 -1.25", "Cu -1.28 5.35 -1.20", "Cu 1.25 1.79 -1.22", "Cu 1.24 5.36 -1.19", "Cu -3.80 5.37 -1.20", "Cu -3.81 1.81 -1.22"]}}, "as_the_other_functionals_relaxed_it": {"rev-vdW-DF2": {"lattice_longer_by_percent": 1.3, "bond_from_its_N_to_Cu_ang": 2.16}, "vdW-DF2": {"lattice_longer_by_percent": 5.4, "binding": "Its N is bonded to 1 Cu of the surface.", "bond_from_its_N_to_Cu_ang": 2.23}}, "orbital_levels_from_the_vacuum_eV": {"about": "An empty level within 1.2 eV of the vacuum is left out.", "r²SCAN+rVV10": {"free_adsorbate": {"highest_filled": -5.13}}}, "runs_below": "They are those on the slab with its adsorbate, and any that ran out of memory. The references' had like inputs, and are left out with their warnings. The first steps were stopped after six on purpose, which the DFT code can call a failure.", "run_times": ["relaxations with a learned potential, and not DFT (86 atoms): 15 s on one shared H100.", "search for poses with the learned potential PET-MAD-S 1.6.0 and D3 (86 atoms): 1,336 s on 16 vCPUs (Intel Xeon).", "r²SCAN+rVV10 first steps from several poses in the DFT code, 3 runs (86 atoms): 1,049 to 1,942 s each on 8 vCPUs (AMD EPYC, Intel Xeon).", "r²SCAN+rVV10 relaxation, 4 runs (86 atoms): 98 to 1,074 s each on 8 vCPUs (AMD EPYC, Intel Xeon).", "r²SCAN+rVV10 single point, 3 runs (86 atoms): 267 to 763 s each on 16 vCPUs (AMD EPYC).", "rev-vdW-DF2 relaxation (86 atoms): 253 s on 8 vCPUs (AMD EPYC).", "rev-vdW-DF2 single point (86 atoms): 198 s on 16 vCPUs (Intel Xeon).", "vdW-DF2 relaxation (86 atoms): 1,891 s on 8 vCPUs (Intel Xeon).", "vdW-DF2 single point (86 atoms): 116 s on 16 vCPUs (AMD EPYC)."]}